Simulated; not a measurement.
{"formula": "SrMgPt2Ga4", "space_group": "Amm2", "property": "optical response and colour of a metal", "method": {"name": "r²SCAN", "program": "dft", "known_error": "In our tests on 21 metals, its reflectance near 633 nm missed the measured one by 4 percentage points in the median, but by 19 to 28 in copper, TiN and AuAl₂, and in an earlier test by 38 in VN."}, "notes": ["The spectrum is that of independent particles, without local fields or spin–orbit coupling. The free electrons' damping isn't calculated, but taken as 0.1 eV. The transitions between bands are smeared by 0.1 eV, and their lifetimes, which would smooth peaks and dips, are left out.", "A reflectance is a flat surface's at normal incidence, and the colour is that of its mirror reflection in daylight. They and ε are means over polarisations. The film is free-standing and has that mean ε, and the sunlight is AM1.5G. The sphere is far smaller than the wavelength, and a value for a range is a mean over photon energy.", "The lowest plasmon is taken as the first energy at which ε₁ rises through zero with an ε₂ under 2, or under 5 if that zero is sharp. The strongest peak of energy loss can lie far higher. Over 8 eV ε₁ often grazes zero, so the plasmon can be many eV wide, and another zero could have counted. Its energy hasn't been tested against measurement."], "structure": {"cell": {"a": 7.181, "b": 4.238, "c": 9.92}, "sites": [["Sr", "2a", 0, 0, 0], ["Mg", "2b", 0.5, 0, 0.1425], ["Pt", "2a", 0, 0, 0.2842], ["Pt", "2b", 0.5, 0, 0.8618], ["Ga", "4c", 0.2098, 0, 0.7109], ["Ga", "4c", 0.3118, 0, 0.4237]], "relaxed_in": "r²SCAN", "starting_structure": "a calculated one from the Open Quantum Materials Database"}, "values": {"unscreened_plasma_energy_of_free_electrons_eV": 4.6, "least_unscreened_plasma_energy_over_polarisations_eV": 3.99, "polarisation_of_plasmon_and_onset": "along b", "lowest_plasmon_eV": 13.94, "interband_onset_eV": null, "reflectance_percent": {"450 nm": 54, "550 nm": 58, "633 nm": 63, "650 nm": 63}, "permittivity_at_633_nm": {"ε1": -8.0, "ε2": 19}, "interband_ε2": {"0.5 eV": 86, "0.75 eV": 44, "1 eV": 30, "1.25 eV": 33, "1.5 eV": 27, "2 eV": 18, "3 eV": 11, "5 eV": 6.4}, "plasmonic_quality_−ε1/ε2_at_633_nm": 0.42, "colour_CIELAB": {"L*": 81, "a*": 2, "b*": 5, "C*": 5}, "sunlight_absorbed_by_an_opaque_piece_percent": 37, "daylight_through_a_10_nm_film_percent": 26, "width_of_hyperbolic_range_eV": 0.0, "absorption_of_a_small_sphere_in_water_um2_per_um3": {"400 to 700 nm": 19, "700 to 1350 nm": 4.7}, "mean_interband_ε2_from_800_to_2500_nm": 40}, "ground_state": {"method": "r²SCAN", "program": "dft", "energy_above_hull_meV_per_atom": 104, "magnetic_order": "none"}, "notes_on_the_results": {"notes": ["The free electrons' plasma energy is 4.60 eV (4.3 along a, 5.4 along b and 4.0 along c). The plasmon is given for light polarised along b, where the crystal conducts best. That polarisation's ε₁ first rises through zero at 2.97 eV, but with an ε₂ of 11 that is too damped to count as a plasmon. The lowest zero that is sharp, or has little loss, is the plasmon at 13.94 eV.", "For light polarised along b, the ε₂ of the transitions between bands is already over 1 at 0.3 eV, the lowest energy that is looked at, so no onset is given. A clear window, in which it stays under 1 just above the plasmon, is looked for only where the plasmon lies under 5 eV.", "At 633 nm, by axis, ε is −12 + 20i along a, −10 + 17i along b and −2.3 + 21i along c. Depending on the polarisation, it reflects 67% along a, 65% along b and 56% along c, a contrast of 10 points by the unrounded values.", "The absorption of a small sphere of it in water has no strong, clear peak between 0.5 and 5 eV, but rises to 82 μm² per μm³ by 5 eV. The sphere's plasmon needs ε₁ near −3.5 and a small ε₂.", "From 1.05 eV to 1.32 eV, ε₁ is negative for one polarisation and positive for another, and that is the widest of several such stretches. But to count as hyperbolic it has to be larger in size than ε₂ in both, and no such range is 0.05 eV wide. Within that stretch it comes nearest at 1.16 eV, where ε is −19 + 36i along a, −0.73 + 32i along b and 4.7 + 30i along c."]}, "run_times": {"this_property": ["r²SCAN single point with independent-particle optics (8 atoms, 360 k-points, 116 bands, k·p interpolation between the k-points): 2.1 min on 4 vCPUs (Intel Xeon)."]}}